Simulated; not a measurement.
{"formula": "ScRh3", "space_group": "Pm-3m", "property": "relaxed structure and ground state", "method": {"name": "LAK", "program": "VASP 6.6.1", "in_general": "The crystal is relaxed with density functional theory in VASP, a plane-wave PAW code, using LAK, a meta-GGA functional, with spin. DFT starts from a learned potential's guess (PET-MAD or PET-OMat) where that lies near the starting structure, and from the starting structure too where the guess goes far. A few collinear magnetic orders are tried wherever a moment survives, and the relaxation keeps the starting symmetry unless such an order lowers it. All this is at 0 K, for perfectly ordered crystals, without zero-point energy, spin–orbit coupling, a Hubbard U or long-range dispersion forces. VASP gives the energies, forces and stresses, and our own optimiser moves the atoms and the cell, with the stress corrected for the finite cutoff."}, "values": {"volume_Å3_per_atom": 15.55, "density_g_per_cm3": 9.44, "formation_energy_eV_per_atom": -0.634, "band_gap_eV": 0.0, "magnetic_order": "none"}, "structure": {"cell": {"a": 3.962}, "sites": [["Sc", "1a", 0, 0, 0], ["Rh", "3c", 0, 0.5, 0.5]], "relaxed_in": "LAK", "starting_structure": "a measured one from the Crystallography Open Database", "before_relaxation": {"space_group": "Pm-3m", "cell": {"a": 3.9}, "sites": [["Sc", "1a", 0, 0, 0], ["Rh", "3c", 0, 0.5, 0.5]]}}, "measured": ["Measured at an unlisted temperature: a = 3.900 Å (Dwight et al., Acta Crystallographica 14, 75, 1961; COD 2310176). The relaxed volume is 4.8% larger."], "notes_on_the_results": {"notes": ["Relaxed ScRh₃: space group Pm-3m, 4 atoms in the primitive cell, 15.55 Å³ per atom, 9.44 g/cm³", "Neighbours: Sc has 12 Rh at 2.80 Å [cuboctahedron]. Rh has 4 Sc at 2.80 Å and 8 Rh at 2.80 Å [cuboctahedron]. The shortest Sc–Sc distance is 3.96 Å.", "Formation energy: −0.634 eV per atom, from hcp Sc (space group P6_3/mmc, ferromagnetic in LAK, unlike the real metal) and fcc Rh (space group Fm-3m).", "Magnetism: no moments. No lower state came from starting with parallel or opposed spins.", "Band gap (LAK): none, so it is a metal. The density of states at the Fermi level, averaged over about 0.1 eV, is 0.83 per eV per atom."]}, "run_times": {"this_calculation": ["VASP, LAK single point, 9 runs (light settings): from 23 s (4 atoms, 5×5×5 k-mesh, spin-polarised) to 4.1 min (8 atoms, 6×6×6 k-mesh, spin-polarised) on 4 vCPUs (AMD EPYC), summing to 13 min.", "The learned potential PET-OMat, finite-difference Hessian to precondition DFT's relaxation, 2 runs (4 atoms): 16 to 19 s each on 4 vCPUs (AMD EPYC).", "VASP, LAK relaxation (4 atoms, 500 k-points, 4 steps): 77 s on 4 vCPUs (AMD EPYC).", "VASP, LAK relaxation (4 atoms, 2,048 k-points, 3 steps): 97 s on 16 vCPUs (Intel Xeon).", "VASP, LAK single point with band energies (4 atoms, 686 k-points, bands at 100 k-points): 73 s on 4 vCPUs (AMD EPYC).", "Together these used 91 vCPU-minutes."]}}